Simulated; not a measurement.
{"formula": "Sr(OH)2", "space_group": "Pnma", "property": "surface energy and band edges", "of": {"face": "(0 0 1)", "termination": "OH, with H at 0.36 Å, O at 1.32 Å and Sr at 1.63 Å beneath it as cut"}, "method": {"name": "r²SCAN on a slab, with HSE06 for the band edges that are marked so", "program": "our DFT code", "known_error": "In our tests on ten faces, ionisation energies were on average 0.4 eV off in HSE06 and 0.8 in r²SCAN, and up to 1.1 and 1.7 too low (MgO), and seven faces' affinities 0.3 and 0.4 eV off on average, and up to 0.9 and 1.2; the surface energy is untested."}, "notes": ["The band edges are the crystal's own, and leave out the face's states in the gap.", "The cut isn't flat, but goes round some atoms.", "The cut breaks 10.4 Sr–O (2.52 to 2.73 Å) bonds per nm², besides 10.4 H···O (1.95 Å) hydrogen bonds, for the two new faces together.", "The slab is bare and stoichiometric. A learned potential (PET-OMat) chose its cut and starting positions, from which r²SCAN relaxed it, with its middle held. A reconstruction may have been missed.", "The remaining notes are on the crystal's structure and ground state.", "The gap in r²SCAN is typically 20 to 30% too narrow, by our tests."], "caution": "Some of these results are doubtful; see the notes after them.", "values": {"surface_energy_J_per_m2": 0.42, "ionisation_energy_eV": 6.24, "electron_affinity_eV": 1.46, "ionisation_energy_hse06_eV": 7.07, "electron_affinity_hse06_eV": 1.15, "gap_at_face_eV": 3.99, "filled_surface_states_above_valence_top_eV": 0.62, "empty_surface_states_below_conduction_bottom_eV": 0.17, "tensile_surface_stress_averaged_over_directions_N_per_m": 0.1, "outer_atoms_move_out_from_slab_middle_A": {"O": -0.23, "H": 0.69}}, "structure": {"cell": {"a": 9.833, "b": 3.915, "c": 6.041}, "sites": [["Sr", "4c", 0.1602, 0.25, 0.102], ["O", "4c", 0.3737, 0.25, 0.8706], ["O", "4c", 0.3939, 0.25, 0.3473], ["H", "4c", 0.4093, 0.25, 0.1885], ["H", "4c", 0.4717, 0.25, 0.8718]], "relaxed_in": "r²SCAN", "starting_structure": "a calculated one from the Materials Project", "slab": {"atoms": 60, "thickness_A": 18.1, "surface_cell": {"a": 3.92, "b": 9.83, "gamma": 90.0}}}, "ground_state": {"method": "r²SCAN", "program": "our DFT code", "energy_above_hull_meV_per_atom": 0, "magnetic_order": "none"}, "notes_on_the_results": {"notes": ["Relaxing moves H atoms by up to 2.0 Å, so the values are of a face that has rearranged, and may no longer end as it was cut.", "The remaining notes are on the crystal's structure and ground state.", "An estimate puts this formula's other structure higher. It rests on a stored DFT result in ABINIT's r²SCAN, shifted by a fit to the scale of our DFT code's r²SCAN. Only the shift depends on a structure that a learned potential relaxed."]}, "run_times": {"this_property": ["The learned potential PET-OMat, first guess at the structure, which DFT may not use (20 atoms): 10 s on 4 vCPUs (AMD EPYC).", "The learned potential PET-OMat, screening and relaxations of candidate slabs, 4 runs (at most 128 atoms): from 92 s (1 face) to 15 min (13 faces) on 16 vCPUs, summing to 26 min.", "Our DFT code, r²SCAN relaxation in a fixed cell, 6 runs (cell with vacuum): from 11 s (40 atoms, 15 k-points, 6 steps) to 35 s (60 atoms, 10 k-points, 6 steps) on 16 vCPUs (AMD EPYC), summing to 2.1 min.", "Our DFT code, r²SCAN single point, 7 runs (cell with vacuum): from 11 s (40 atoms, 24 k-points) to 25 s (80 atoms, 12 k-points) on 16 vCPUs, summing to 2.2 min.", "Our DFT code, r²SCAN single point, 5 runs: from 9 s (20 atoms, 72 k-points) to 30 s (40 atoms, 8 k-points, cell with vacuum) on 4 vCPUs (AMD EPYC), summing to 80 s.", "Our DFT code, r²SCAN single point with band energies, 3 runs (cell with vacuum): from 36 s (60 atoms, 24 k-points, bands at 26 k-points) to 56 s (60 atoms, 18 k-points, bands at 21 k-points) on 16 vCPUs (AMD EPYC), summing to 2.3 min.", "Our DFT code, r²SCAN single point with band energies, 2 runs (20 atoms, bands at 1 k-point): 8 s (30 k-points) and 8 s (54 k-points) on 4 vCPUs (AMD EPYC).", "Our DFT code, HSE06 single point with band energies (20 atoms, 30 k-points, bands at 2 k-points): 14 s on 16 vCPUs (AMD EPYC).", "Our DFT code, HSE06 single point, 3 runs (8 k-points, cell with vacuum): from 23 s (40 atoms) to 87 s (60 atoms) on 16 vCPUs (AMD EPYC), summing to 2.8 min.", "Together these used 9.7 vCPU-hours.", "These runs were for 3 cuts of its faces together."]}}